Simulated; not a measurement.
{"formula": "Zn2In2Ga", "space_group": "P4/mbm", "property": "Bader charges", "method": {"name": "r²SCAN, with Bader's analysis of the density", "program": "our DFT code", "known_error": "In our tests on over 100 crystals, our DFT code's and VASP's mean charges of an element differed by 0.01 e in the median, and by about 0.3 e at most, in perchlorates, where our DFT code's match a calculation with all the electrons."}, "notes": ["A Bader charge is not an oxidation state: in a salt it's usually smaller, and in an alloy it also counts how the atoms share the space.", "Our own script averages the atoms' charges, and gives any maximum of the density on a bond between two like atoms of a non-metal or metalloid to those atoms.", "Electrons between the atoms, as in an electride, count as an atom's unless the density has a maximum there."], "structure": {"cell": {"a": 6.883, "c": 4.273}, "sites": [["Zn", "4g", 0.131, 0.631, 0], ["In", "4h", 0.3259, 0.8259, 0.5], ["Ga", "2a", 0, 0, 0]], "relaxed_in": "r²SCAN", "starting_structure": "a calculated one from the Alexandria database"}, "values": {"mean_charges_e": {"Zn": -0.12, "In": 0.19, "Ga": -0.15}, "mean_basin_volumes_Å3": {"Zn": 16.9, "In": 23.2, "Ga": 21.0}}, "ground_state": {"method": "r²SCAN", "program": "our DFT code", "energy_above_hull_meV_per_atom": 113, "magnetic_order": "none"}, "run_times": {"this_property": ["Our DFT code, r²SCAN single point with Bader charges (10 atoms, 400 k-points): 41 s on 4 vCPUs (Intel Xeon)."]}}